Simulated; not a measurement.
{"film": "amorphous Ga₂O₃", "guest": "Ir", "method": "Plane-wave PAW DFT in our DFT code, at Γ, in fixed periodic cells with one added atom of the guest. Many starts were proposed by a learned potential, and r²SCAN found every structure here, with a cutoff of 330 eV, coarse grids and a held total spin. Energies are single points at those structures, with a free spin and the program's search for lower electronic states, in r²SCAN, r²SCAN+rVV10 and PBEsol at 570 eV, and in HSE06 and DD-PBE0 at 510 eV. (The cutoffs are smooth, and the program's warnings quote their upper ends, 10% higher.) Another method may prefer another site, spin or path than r²SCAN's. DD-PBE0 is PBE0 with 1/ε∞ of exact exchange, here 0.29. A full shell with a wide gap was tested for a magnetic state only in r²SCAN. There is no spin–orbit coupling, and no thermal or zero-point term. A cell's highest filled and lowest empty Kohn–Sham levels are given where they lie at the guest, shifted for its images, which can put them outside the gap.", "cells": "The film is modelled by 6 periodic cells, with no surface, which were chosen from 8 for a low energy and a wide gap. First the learned potential PET-MAD-S 1.6 quenched them from the melt at a median rate of about 50 K/ps, with springs to keep hot anions from pairing. r²SCAN, in an earlier build of our DFT code, then aged each by keeping whichever of over 100 local disturbances lowered it, and r²SCAN+rVV10 relaxed it to zero stress. This record uses 2 of them.", "check_against_measurements": "We found no measured energy of solution or charge level to check these against. Ten ions' bonds in silica, two silicate glasses and As₂Se₃ were a mean of 3.7% from those in X-ray absorption, and mostly too long, which missed our mark of 3%. The measured ions have compensating charges nearby, which these lack, and six are in a glass of another composition.", "known_errors": "Cells scatter by a median 0.14 eV, and in 10 trials another seed's first search moved the stablest energy by a mean of 0.15 eV (each about 6% of a typical one), and at worst by 0.65 eV. In cells four times as large, 9 energies at charge +1 moved by a mean of 0.02 eV (about 1%), 16 at +2 by 0.10 eV (2%), and 10 at higher charges by 0.25 eV (5%), and at worst by 0.53 eV. About a tenth of charged sites have a potential that is centred away from the guest, and can be further off. VASP's r²SCAN, at the same structures, differed from 21 energies of solution by a mean of 0.04 eV (1.5%). A search twice as hard found a site over 0.1 eV lower for 16 of 81 charges, and ended that much higher for 3. Real films have rarer and deeper sites, and other defects, than a few small cells do, and their density may differ.", "film_alone": {"atoms_in_a_cell": {"Ga": 42, "O": 63}, "density_g_per_cm3": 5.33, "r²SCAN_permittivity_at_Γ_as_a_median_of_three_cells": {"static": 11.27, "optical": 3.47}, "gap_at_Γ_eV": {"r²SCAN": 2.6, "r²SCAN+rVV10": 2.55, "PBEsol": 1.95, "HSE06": 3.78, "DD-PBE0": 4.93}}, "definitions": "An energy of solution is that of moving one atom from its own crystal (fcc Ir, relaxed in each semilocal method on a dense mesh), or from the vacuum, to the lowest site found in a cell. Any electrons go to or from the middle of that method's gap. A real contact sets another Fermi level, and each eV higher adds the charge × 1 eV, so a negative energy needn't mean that the metal dissolves. A charge is the whole cell's, and needn't be the guest's oxidation state. Its images are corrected by Kumagai and Oba's scheme. Charges from −1 to +3 were tried. A learned potential relaxed over 100 starts in a cell, in its voids and its bonds, and at each charge r²SCAN relaxed the lowest few and some others. In cell 1 r²SCAN also started from low sites found there for Mn, Au and Ga. In cell 2 r²SCAN also started from low sites found there for Rh, Mn and Ir. The guest replaces no atom, so a slow reaction with the film could end lower. A charge has values only if r²SCAN leaves no loose electron, hole or spin in the film in at least half of the cells, though the film's own bonds may take up or give a pair of electrons. A level under 0 or over the gap lies in a band. Two of the film's atoms count as bonded up to 0.33 Å over their covalent radii's sum, unless both are Si, Ge, B or P and they share two or more N, O or C neighbours. A bond is listed as broken or made only if their distance also changes by over 0.5 Å, and a metal's contacts with metals, Si or Ge aren't listed.", "references'_moments_μB": {"the_free_atom": 3.0}, "methods_agree_on": {"the_sign_from_its_crystal": true, "the_sign_from_the_free_atom": true}, "doubts": ["Some of these results are doubtful; see the notes after them."], "notes_on_the_results": {"doubts": ["At charge −1 in cell 2, in r²SCAN, r²SCAN+rVV10, PBEsol, HSE06 and DD-PBE0, an electron lies in the film, away from the guest.", "At charge −1 in cell 2, the program questions the state or energy in HSE06 and DD-PBE0 (gap_may_close).", "At charge −1, the cells' sites rank quite differently in PBEsol and DD-PBE0 than in r²SCAN, so the mean there is probably too high, and its levels unsure.", "At charge 0 in cell 2, in r²SCAN, r²SCAN+rVV10, PBEsol, HSE06 and DD-PBE0, an electron lies in the film, away from the guest.", "At charge 0 in cell 2, the program questions the state or energy in HSE06 and DD-PBE0 (gap_may_close).", "At charge 0 in cell 2, the film ends 0.66 eV lower in r²SCAN once the guest is taken out again, and that gain isn't counted.", "At charge 0, the cells' sites rank quite differently in PBEsol than in r²SCAN, so the mean there is probably too high, and its levels unsure.", "At charge +2 in cell 1, in r²SCAN, r²SCAN+rVV10, PBEsol, HSE06 and DD-PBE0, an electron lies in the film, away from the guest.", "At charge +2 in cell 1, the program questions the state or energy in HSE06 and DD-PBE0 (gap_may_close).", "At charge +2 in cell 2, a site that was lower only by the film's own settling was passed over.", "At charge +3 in cell 2, the film ends 0.73 eV lower in r²SCAN once the guest is taken out again, and that gain isn't counted."]}, "run_times": ["the guest's starting places, by geometry alone, 2 runs: 14 to 16 s each on 4 vCPUs (Intel Xeon).", "relaxations with a learned potential, and not DFT, 20 runs (106 atoms): 5 to 21 s each on one shared H100.", "relaxations at each charge, in r²SCAN at the searches' cutoff, in our DFT code, 2 runs (106 atoms): 187 to 198 s each on one H100.", "relaxations at each charge, in r²SCAN at the searches' cutoff, in our DFT code, 12 runs (106 atoms): 385 to 1,827 s each on 4 vCPUs (AMD EPYC 9755).", "single points in r²SCAN, then r²SCAN+rVV10, then PBEsol, with the search for lower states, in our DFT code, 12 runs (105 to 106 atoms): 54 to 360 s each on 8 vCPUs (AMD EPYC, AMD EPYC 9755, Intel Xeon 6975P-C).", "single points in HSE06, then DD-PBE0, with the search for lower states, in our DFT code, 2 runs (105 atoms): 13 s each on one H200.", "relaxations of the film with the guest taken out, in r²SCAN at the searches' cutoff, in our DFT code, 6 runs (105 atoms): 108 to 1,451 s each on 4 vCPUs (AMD EPYC 9755).", "single points in r²SCAN, with the search for lower states, in our DFT code, 6 runs (105 atoms): 53 to 289 s each on 8 vCPUs (AMD EPYC 9755).", "single points in HSE06, then DD-PBE0, with the search for lower states, in our DFT code, 10 runs (106 atoms): 27 to 41 s each on one H100.", "the free atom in r²SCAN, in our DFT code (1 atoms): 272 s on 8 vCPUs (AMD EPYC).", "the free atom in r²SCAN+rVV10, in our DFT code (1 atoms): 353 s on 8 vCPUs (AMD EPYC).", "the free atom in PBEsol, in our DFT code (1 atoms): 389 s on 8 vCPUs (AMD EPYC).", "the free atom in HSE06, in our DFT code (1 atoms): 138 s on 8 vCPUs (AMD EPYC).", "the free atom in DD-PBE0, in our DFT code (1 atoms): 124 s on 8 vCPUs (Intel Xeon).", "the guest's own crystal, relaxed in r²SCAN, in our DFT code (1 atoms): 13 s on 8 vCPUs (AMD EPYC).", "the guest's own crystal, relaxed in r²SCAN+rVV10, in our DFT code (1 atoms): 15 s on 8 vCPUs (AMD EPYC).", "the guest's own crystal, relaxed in PBEsol, in our DFT code (1 atoms): 10 s on 8 vCPUs (AMD EPYC)."]}